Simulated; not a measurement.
{"material": "amorphous SiO₂/largely crystalline HfO₂ with an oxide layer of 75% Ho and 25% Gd", "family": "dipole layers between amorphous silica and largely crystalline hafnia", "design": {"dopant": "Ho", "codopant": "Gd", "share": 25}, "added_cations_1e14_per_cm2": {"Gd": 1.81, "Ho": 5.44}, "method": "Learned potentials made this structure. NEP89 quenched the two films, and PET-MAD relaxed them, and then, with every mass set to 25 u, melted the middle of the stack at 5000 K, held it at 3200 K for 4.5 ps, cooled it to 1400 K in 9 ps and then to 100 K, and relaxed it. r²SCAN in VASP at 420 eV (PAW, Γ point, dipole correction) then relaxed it for up to 12 steps, towards 0.12 eV/Å. Atoms tagged 0 stayed where the potentials put them, and those tagged 2 moved as one body. A threshold shift is the vacuum step of a blank, which is the same stack with a layer of HfO₂, less this stack's. The learned potential is poor for open 4f shells, so it melted Y in place of Gd, and only the DFT relaxation tells the two apart. There Gd is trivalent, with its 4f electrons held in the core, so their levels are left out of the gap. The learned potential is poor for open 4f shells, so it melted Y in place of Ho, and only the DFT relaxation tells the two apart. There Ho is trivalent, with its 4f electrons held in the core, so their levels are left out of the gap. Our DFT code has no PAW file of Eu, Gd or Yb with 4f in the core, so VASP calculated these cells. The undoped ones are our DFT code's.", "check_against_measurements": "This method missed its check: for six elements, differences between mean shifts were 0.32 V off, where 0.25 was allowed and predicting no change gives 0.44. That supports a large change's direction, and not its size. The other quantities are unchecked. Measured with Gd alone, in other stacks: about −0.35 V from a cap of unknown dose, though +0.11 V without the gate's silicon overlayer (Caraveo-Frescas et al., Applied Physics Letters, 2012). No measured shift was compared for Ho.", "limits": "There is no silicon channel, gate metal or fixed charge, and the layer was put at the interface by hand. The potentials have no explicit long-range electrostatics. PET-MAD's energies favour large dipoles more than r²SCAN's do, so it probably exaggerates differences between layers. The slab's free faces can set its gap. The melt's height is fixed by an assumed volume for each oxide, which the added thickness mostly repeats.", "note": "This is one small glass. Its step scatters from glass to glass by 0.6 to 1.2 V, depending on the layer, so only the mean of many is a prediction. A state's shares are of its weight inside VASP's PAW spheres, and another division would give other shares.", "caution": "Some of these results are doubtful; see the notes after them.", "zero_of_the_shifts": "The blank only adds HfO₂ to HfO₂, which should shift nothing, yet its vacuum step lies 0.26 ± 0.05 V from that of the stack with no layer, for an unknown cause. So the zero of these shifts is unsure by about that much, and those from the blank were mostly more negative than the measured ones. This layer's mean shift is negative from the blank and positive from the stack with no layer, so the calculation doesn't show which way it moves a threshold.", "threshold_shift_of_all_cells_V": {"mean": -0.245, "standard_error": 0.076, "cells": 127, "mean_from_the_stack_with_no_layer": 0.015}, "r2SCAN": {"vacuum_step_hafnia_less_silica_eV": -1.159, "slab_gap_eV": 4.082, "highest_filled_state_shares": {"Si": 0.0, "O": 0.89, "Hf": 0.1, "Ho": 0.01, "Gd": 0.0}, "lowest_empty_state_shares": {"Si": 0.0, "O": 0.22, "Hf": 0.76, "Ho": 0.0, "Gd": 0.01}, "threshold_shift_V": -0.933, "largest_force_left_eV_per_angstrom": 0.135, "dopants": {"Gd": {"effective_coordination_number": 5.3, "oxygen_bond_angstrom": 2.308, "share_of_its_oxygens_on_Si": 0.33, "share_of_its_oxygens_on_Hf": 0.58}, "Ho": {"effective_coordination_number": 5.26, "oxygen_bond_angstrom": 2.265, "share_of_its_oxygens_on_Si": 0.54, "share_of_its_oxygens_on_Hf": 0.5}}, "Si_O_Si_bridges": 41, "oxygens_on_one_Si": 14, "O_O_bonds": 0}, "structure_from_the_learned_potentials": {"cell_angstrom": [10.5, 10.5, 29.0], "elements": "Si O Si Si Si O O O O Si O O Si O O O O O Si O O Si O O Si Si O Si O Si O O O O Si O O Si O Si O O O Si Si O Si Si Si O Si O O O Si O O O O O O O O Si O O O O O Si O O O Hf Hf Hf Hf Hf Hf O Hf O Hf O O O O O Hf Hf O O O O Hf O O O Hf O O O O O Hf O O O O Hf Hf Hf Hf O O O O O O O O Hf O Hf O O O Hf O O O O Hf O O O O Hf O Hf O O Hf O O Ho O O Ho O Ho O O Ho Gd O O O Gd O Ho Ho O O", "tags": "11110110001110111110001100100110001001000111100100111100011001000011011112122121111121212221122221111212121121221211221111211221112211222222122211111111111111111111", "positions_angstrom": [[9.441, 8.421, 11.616], [9.532, 10.011, 11.456], [6.469, 8.332, 11.483], [2.184, 7.079, 9.327], [8.864, 7.868, 6.24], [9.996, 2.132, 11.821], [1.465, 5.846, 10.025], [5.533, 2.681, 6.578], [7.373, 4.471, 5.938], [2.384, 2.802, 8.794], [3.186, 8.875, 12.818], [9.262, 3.99, 10.182], [4.987, 5.579, 11.739], [10.433, 10.126, 8.469], [3.923, 9.837, 10.183], [8.771, 1.239, 9.678], [9.393, 7.775, 10.125], [3.387, 1.821, 9.58], [8.056, 7.45, 9.268], [9.747, 3.645, 5.289], [7.304, 3.575, 8.382], [9.928, 2.061, 5.669], [5.361, 7.202, 11.843], [1.809, 0.134, 11.681], [4.35, 5.27, 8.698], [6.373, 3.944, 7.088], [2.198, 8.072, 10.651], [0.784, 9.171, 7.457], [3.167, 4.187, 8.579], [0.413, 6.541, 15.686], [0.586, 4.3, 12.086], [6.188, 0.344, 5.559], [8.029, 0.079, 7.404], [1.421, 7.861, 8.142], [0.082, 3.381, 10.877], [2.064, 2.247, 7.33], [4.922, 0.519, 7.912], [6.049, 0.855, 11.928], [10.311, 8.581, 6.32], [8.949, 4.845, 6.071], [3.718, 6.763, 8.777], [0.448, 5.881, 17.214], [7.912, 8.125, 12.273], [8.486, 4.548, 8.917], [4.502, 0.677, 9.466], [1.906, 10.106, 6.773], [2.13, 1.106, 6.197], [8.971, 0.988, 11.266], [5.07, 1.144, 6.412], [5.334, 5.141, 7.429], [6.662, 5.316, 14.221], [5.88, 9.687, 12.158], [5.8, 1.084, 10.34], [7.732, 5.889, 9.425], [7.746, 10.481, 5.799], [3.649, 1.097, 5.613], [9.071, 6.394, 5.566], [5.051, 5.08, 10.195], [6.061, 4.838, 12.715], [9.815, 1.931, 7.298], [0.899, 1.515, 5.198], [5.083, 1.685, 12.863], [9.45, 4.824, 7.628], [9.256, 0.728, 8.237], [8.181, 7.773, 7.726], [7.981, 8.925, 5.359], [3.581, 5.28, 12.503], [7.626, 1.186, 12.137], [8.751, 1.072, 5.082], [2.794, 9.449, 11.31], [6.829, 8.323, 9.915], [1.076, 2.909, 9.722], [8.77, 4.073, 19.179], [7.076, 9.191, 23.489], [3.602, 0.943, 19.646], [8.826, 6.607, 22.39], [5.324, 1.355, 22.388], [2.432, 5.698, 17.59], [5.324, 6.604, 22.391], [5.355, 6.133, 20.248], [7.428, 5.38, 19.774], [7.162, 6.631, 18.166], [5.346, 0.056, 16.52], [3.59, 10.464, 17.962], [1.823, 10.486, 23.859], [5.575, 4.527, 15.212], [0.079, 5.198, 21.911], [8.837, 6.636, 20.266], [0.076, 9.194, 23.49], [1.824, 6.605, 22.395], [0.072, 10.448, 21.906], [1.674, 1.047, 20.197], [2.354, 5.038, 19.414], [3.573, 10.443, 21.904], [0.076, 3.941, 23.492], [7.076, 2.468, 22.1], [1.823, 2.792, 23.915], [2.318, 2.058, 14.254], [5.254, 7.37, 18.351], [5.547, 8.83, 19.629], [5.434, 1.141, 20.361], [8.826, 8.042, 23.917], [8.141, 4.739, 14.277], [5.324, 10.484, 23.86], [6.936, 10.162, 19.857], [0.076, 7.724, 22.1], [8.734, 9.289, 19.569], [0.665, 5.553, 14.438], [8.823, 10.484, 23.864], [4.163, 4.468, 19.882], [8.826, 1.356, 22.39], [3.576, 9.191, 23.488], [10.323, 0.1, 19.651], [1.825, 8.045, 23.918], [7.221, 2.912, 16.829], [2.879, 4.261, 16.259], [7.077, 10.441, 21.904], [3.574, 7.717, 22.102], [6.606, 0.602, 18.065], [8.568, 1.232, 20.28], [0.682, 9.178, 18.433], [5.385, 3.574, 17.045], [0.075, 2.476, 22.097], [9.762, 0.567, 16.152], [9.771, 1.341, 18.12], [7.076, 7.718, 22.101], [8.822, 5.234, 23.862], [2.3, 9.09, 17.071], [6.319, 9.982, 14.884], [4.546, 1.983, 16.093], [5.325, 2.792, 23.914], [3.571, 5.191, 21.908], [8.008, 2.435, 18.589], [5.267, 8.491, 16.728], [7.073, 5.192, 21.906], [3.574, 2.468, 22.101], [5.323, 5.233, 23.864], [3.574, 3.94, 23.492], [8.827, 2.792, 23.917], [1.822, 1.357, 22.386], [3.705, 2.717, 18.762], [5.325, 8.043, 23.915], [7.075, 3.94, 23.49], [1.825, 5.235, 23.871], [6.498, 6.931, 14.434], [4.097, 3.245, 13.903], [4.552, 5.333, 17.958], [3.464, 9.801, 15.415], [1.67, 10.458, 13.834], [10.488, 7.808, 12.622], [9.971, 3.756, 13.996], [9.494, 7.272, 15.75], [3.13, 7.536, 18.149], [9.22, 7.704, 18.12], [2.083, 2.278, 16.378], [6.134, 3.677, 19.131], [10.375, 2.473, 15.658], [8.62, 9.506, 16.709], [4.817, 8.483, 14.265], [9.818, 10.272, 14.318], [8.24, 8.676, 14.7], [1.526, 6.273, 12.186], [1.188, 0.155, 16.259], [1.733, 7.546, 15.801]]}, "structure_after_r2SCAN": {"cell_angstrom": [10.5, 10.5, 29.0], "elements": "Si O Si Si Si O O O O Si O O Si O O O O O Si O O Si O O Si Si O Si O Si O O O O Si O O Si O Si O O O Si Si O Si Si Si O Si O O O Si O O O O O O O O Si O O O O O Si O O O Hf Hf Hf Hf Hf Hf O Hf O Hf O O O O O Hf Hf O O O O Hf O O O Hf O O O O O Hf O O O O Hf Hf Hf Hf O O O O O O O O Hf O Hf O O O Hf O O O O Hf O O O O Hf O Hf O O Hf O O Ho O O Ho O Ho O O Ho Gd O O O Gd O Ho Ho O O", "tags": "11110110001110111110001100100110001001000111100100111100011001000011011112122121111121212221122221111212121121221211221111211221112211222222122211111111111111111111", "positions_angstrom": [[9.554, 8.42, 11.564], [9.72, 10.008, 11.414], [6.562, 8.372, 11.447], [2.191, 7.079, 9.32], [8.864, 7.868, 6.24], [10.062, 2.145, 11.82], [1.488, 5.843, 10.034], [5.533, 2.681, 6.578], [7.373, 4.471, 5.938], [2.384, 2.802, 8.794], [3.327, 8.787, 12.774], [9.296, 4.013, 10.193], [5.13, 5.564, 11.718], [10.433, 10.126, 8.469], [3.986, 9.807, 10.131], [8.81, 1.24, 9.689], [9.45, 7.788, 10.071], [3.398, 1.823, 9.58], [8.092, 7.449, 9.261], [9.747, 3.645, 5.289], [7.304, 3.575, 8.382], [9.928, 2.061, 5.669], [5.521, 7.184, 11.837], [1.965, 0.118, 11.704], [4.35, 5.27, 8.698], [6.373, 3.944, 7.088], [2.236, 8.063, 10.642], [0.784, 9.171, 7.457], [3.167, 4.187, 8.579], [0.757, 6.473, 15.598], [0.737, 4.28, 12.049], [6.188, 0.344, 5.559], [8.029, 0.079, 7.404], [1.421, 7.861, 8.142], [0.124, 3.398, 10.865], [2.064, 2.247, 7.33], [4.922, 0.519, 7.912], [6.132, 0.863, 11.92], [10.311, 8.581, 6.32], [8.949, 4.845, 6.071], [3.718, 6.763, 8.777], [0.862, 5.839, 17.132], [8.012, 8.215, 12.221], [8.494, 4.543, 8.928], [4.529, 0.687, 9.469], [1.906, 10.106, 6.773], [2.13, 1.106, 6.197], [9.08, 0.961, 11.264], [5.07, 1.144, 6.412], [5.334, 5.141, 7.429], [6.96, 5.202, 14.093], [5.908, 9.696, 12.112], [5.823, 1.115, 10.341], [7.754, 5.893, 9.443], [7.746, 10.481, 5.799], [3.649, 1.097, 5.613], [9.071, 6.394, 5.566], [5.089, 5.081, 10.173], [6.252, 4.802, 12.617], [9.815, 1.931, 7.298], [0.899, 1.515, 5.198], [5.228, 1.722, 12.884], [9.45, 4.824, 7.628], [9.256, 0.728, 8.237], [8.181, 7.773, 7.726], [7.981, 8.925, 5.359], [3.744, 5.299, 12.535], [7.725, 1.096, 12.121], [8.751, 1.072, 5.082], [2.902, 9.406, 11.294], [6.884, 8.36, 9.878], [1.063, 2.886, 9.687], [9.182, 3.933, 19.01], [7.486, 9.011, 23.302], [3.998, 0.778, 19.532], [9.236, 6.427, 22.203], [5.733, 1.175, 22.2], [2.836, 5.561, 17.445], [5.733, 6.424, 22.204], [5.758, 5.961, 20.069], [7.825, 5.222, 19.6], [7.554, 6.466, 17.997], [5.705, -0.071, 16.399], [3.952, 10.313, 17.86], [2.232, 10.306, 23.671], [5.923, 4.388, 15.118], [0.488, 5.018, 21.723], [9.229, 6.473, 20.085], [0.485, 9.014, 23.302], [2.233, 6.425, 22.207], [0.481, 10.268, 21.718], [2.071, 0.882, 20.04], [2.762, 4.906, 19.26], [3.982, 10.263, 21.716], [0.485, 3.761, 23.304], [7.485, 2.288, 21.912], [2.232, 2.612, 23.728], [2.602, 1.955, 14.277], [5.658, 7.206, 18.179], [5.999, 8.643, 19.456], [5.842, 0.963, 20.191], [9.236, 7.862, 23.73], [8.43, 4.599, 14.097], [5.733, 10.304, 23.673], [7.343, 10.015, 19.676], [0.485, 7.544, 21.912], [9.14, 9.146, 19.418], [0.967, 5.456, 14.367], [9.232, 10.304, 23.677], [4.556, 4.303, 19.708], [9.235, 1.176, 22.202], [3.985, 9.011, 23.301], [10.73, -0.068, 19.509], [2.234, 7.865, 23.731], [7.683, 2.737, 16.664], [3.184, 4.137, 16.079], [7.486, 10.261, 21.717], [3.983, 7.537, 21.915], [6.996, 0.473, 17.909], [8.966, 1.08, 20.109], [1.091, 9.005, 18.339], [5.86, 3.4, 16.907], [0.484, 2.296, 21.909], [10.061, 0.437, 16.029], [10.219, 1.191, 17.995], [7.485, 7.538, 21.913], [9.231, 5.054, 23.674], [2.657, 8.97, 16.963], [6.652, 9.849, 14.77], [4.923, 1.858, 16.052], [5.734, 2.612, 23.726], [3.98, 5.011, 21.721], [8.446, 2.29, 18.445], [5.627, 8.361, 16.595], [7.482, 5.012, 21.718], [3.983, 2.288, 21.913], [5.732, 5.053, 23.676], [3.983, 3.76, 23.304], [9.236, 2.612, 23.73], [2.231, 1.177, 22.199], [4.07, 2.557, 18.66], [5.734, 7.863, 23.727], [7.484, 3.76, 23.302], [2.234, 5.055, 23.683], [6.835, 6.802, 14.366], [4.248, 3.275, 13.926], [4.939, 5.154, 17.788], [3.808, 9.74, 15.348], [1.978, 10.395, 13.838], [10.531, 7.69, 12.571], [10.271, 3.662, 13.98], [9.804, 7.13, 15.684], [3.542, 7.384, 17.944], [9.593, 7.546, 18.012], [2.391, 2.12, 16.421], [6.557, 3.517, 18.961], [10.685, 2.337, 15.593], [8.956, 9.37, 16.605], [5.08, 8.346, 14.178], [10.14, 10.133, 14.23], [8.563, 8.521, 14.625], [1.655, 6.244, 12.18], [1.486, -0.013, 16.168], [2.049, 7.515, 15.611]]}, "notes_on_the_results": {"known_limit": "Where our DFT code holds a lanthanide's 4f shell in the core, it uses pslibrary's PAW files with an added f projector. That projector was set by agreement with VASP, so a repeat in VASP isn't wholly independent. "}, "run_times": ["melt and quench of 2 cells with the learned potential PET-MAD, 64 runs (164 atoms): 2,476 to 5,236 s each on 4 vCPUs (AMD EPYC, Intel Xeon).", "r²SCAN relaxation in VASP, 128 runs (164 atoms): 1,748 to 6,874 s each on 16 vCPUs (AMD EPYC, Intel Xeon).", "HSE06 single point in VASP, 4 runs (164 atoms): 1,313 to 2,103 s each on 16 vCPUs (AMD EPYC, Intel Xeon)."]}